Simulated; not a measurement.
{"material": "amorphous Ti₈₉Ta₁₁ oxide", "family": "optical oxide films and glasses", "design": {"base": "Ti", "second": "Ta", "second_percent": 11, "third": null, "third_percent": 0, "fourth": null, "fourth_percent": 0}, "nominal_atomic_percent": {"O": 67.27, "Ta": 3.6, "Ti": 29.13}, "method": "One cell of this glass, which learned potentials quenched from the melt and DFT then relaxed. One cell's values scatter about the glass's. Springs kept the hot anions from pairing. So fast a quench leaves more disorder than a real glass has, and the composition may really crystallise or unmix. VASP then calculated the cells in r²SCAN+rVV10 at one k-point, without spin. A cell counts as relaxed if no force is over 0.15 eV/Å. A learned potential proposes how the ions follow a strain or a field, and directions in which it slides are pinned. That can leave one cell's modulus a fifth too high. The moduli are Voigt's averages, an upper bound. Neighbours are counted within 1.32 times the cation's usual distance to its three nearest anions, and their means are over the cations. The mean bond length averages each kind of bond's median. The formation energy is from the elements' crystals and molecules, whose runs had their own cutoff and k-meshes, with no correction. The electrons' responses are plain r²SCAN's. The spectrum is of independent electrons on a finer mesh, with the empty bands raised by HSE06's shift. Tauc's line is fitted where α is 30,000 to 200,000 per cm, and no gap is given where it ends well below the cells' lowest transitions. The index is at 633 nm, from ε∞ in a finite field, with that spectrum's dispersion.", "check_against_measurements": {"summary": "Against measurements on dense films and bulk glasses of oxides and oxynitrides, this method's mean error, and its root-mean-square error in a change, were: density 1% low and 5% (45 cases); Young's modulus 18% low and 21% (29 cases); index 1% high and 3% (34 cases); dielectric constant κ 3% low and 37% (76 cases); Tauc gap 13% low and 23% (31 cases, and 1 with no value). Over amorphous materials of all sorts, they were 1% high and 2% for 50 bond lengths, and 1% high and 13% for 53 coordination numbers. No formation energy or thermal conductivity was compared.", "properties": {"density": {"bar": "met", "least_change_taken_as_resolved": "12%"}, "Young's modulus": {"bar": "missed, with an error in a change of 21% (23% among films), against a bar of 11% and 64% for predicting no change", "least_change_taken_as_resolved": "26%"}, "refractive index": {"bar": "missed, with an error in a change of 4.1% among films, against a bar of 3.5% and 19% for predicting no change", "least_change_taken_as_resolved": "7%"}, "dielectric constant κ": {"bar": "missed, with an error in a change of 37% (45% among films), against a bar of 15% and 90% for predicting no change", "least_change_taken_as_resolved": "57%"}, "Tauc gap": {"bar": "missed, with an error in a change of 23%, against a bar of 9% and 39% for predicting no change", "least_change_taken_as_resolved": "26%"}, "mean bond length": {"bar": "missed, with an error in a change of 2.7% among films, against a bar of 2% and 22% for predicting no change", "least_change_taken_as_resolved": "4%"}, "mean coordination number": {"bar": "missed, with an error in a change of 13% (15% among films), against a bar of 10% and 69% for predicting no change", "least_change_taken_as_resolved": "17%"}}}, "atoms_in_the_cell": {"O": 68, "Ta": 4, "Ti": 29}, "density_g_per_cm3": 4.474, "youngs_modulus_gpa": 96.728, "mean_coordination": 5.424, "mean_bond_length_angstrom": 1.934, "formation_energy_ev_per_atom": -3.25, "bulk_modulus_gpa": 85.599, "shear_modulus_gpa": 36.872, "failures": [], "structure_from_the_learned_potential": {"cubic_cell_side_angstrom": 10.542, "positions_angstrom": {"O": [[4.145, 2.004, 3.951], [6.145, 6.224, 6.769], [8.365, 7.748, 7.316], [5.866, 8.626, 7.82], [1.745, 7.964, 10.135], [3.65, 2.802, 7.091], [9.699, 7.703, 4.869], [8.445, 0.54, 10.538], [10.448, 0.781, 6.069], [3.659, 1.929, 1.287], [5.069, 7.188, 3.707], [4.937, 0.079, 6.282], [9.824, 2.512, 4.309], [7.695, 8.392, 9.878], [0.041, 9.377, 8.366], [2.94, 6.871, 8.502], [1.269, 1.013, 3.085], [9.925, 3.874, 9.535], [1.857, 9.044, 4.531], [2.608, 3.521, 9.779], [7.89, 0.34, 5.579], [10.378, 6.601, 8.474], [2.075, 1.303, 8.669], [1.853, 3.249, 4.883], [0.51, 1.988, 0.253], [5.111, 10.358, 1.369], [7.371, 6.138, 3.209], [7.823, 0.079, 8.0], [3.459, 5.333, 6.426], [5.516, 7.471, 0.897], [1.049, 7.094, 6.404], [6.769, 5.157, 1.086], [4.728, 1.316, 9.306], [3.274, 8.277, 1.609], [1.267, 3.86, 7.478], [1.845, 3.695, 1.975], [0.831, 7.503, 2.451], [10.084, 1.494, 8.407], [6.882, 8.566, 5.249], [2.281, 9.273, 7.327], [7.541, 2.974, 9.888], [5.944, 2.547, 5.859], [8.265, 3.084, 6.751], [2.157, 10.509, 0.773], [8.915, 6.672, 0.798], [9.159, 0.149, 3.247], [8.963, 2.613, 1.678], [5.795, 3.939, 8.057], [7.058, 8.643, 2.529], [4.449, 4.453, 2.529], [2.382, 0.766, 5.854], [4.298, 9.853, 3.819], [5.773, 4.898, 4.745], [10.022, 5.016, 3.043], [7.848, 5.678, 9.12], [8.129, 5.57, 5.607], [4.915, 3.88, 10.381], [0.581, 5.574, 0.529], [10.16, 9.231, 0.459], [10.408, 4.981, 5.836], [5.231, 6.491, 9.142], [3.091, 5.855, 0.771], [1.794, 5.866, 4.146], [4.038, 7.94, 5.99], [6.321, 2.614, 2.123], [4.041, 9.169, 9.73], [7.654, 3.481, 3.991], [6.719, 0.616, 3.388]], "Ta": [[1.121, 0.252, 7.517], [6.27, 4.427, 2.856], [3.822, 7.332, 10.299], [4.898, 8.592, 2.494]], "Ti": [[9.737, 5.685, 9.92], [6.683, 4.088, 6.387], [6.47, 6.693, 4.864], [1.805, 4.777, 5.855], [3.473, 4.106, 1.012], [3.356, 9.508, 5.477], [1.744, 1.758, 1.519], [1.224, 8.821, 1.075], [9.129, 2.211, 10.453], [0.99, 2.987, 8.954], [7.363, 7.013, 1.473], [0.949, 7.535, 4.36], [1.314, 7.792, 8.166], [6.596, 9.821, 6.708], [6.599, 4.426, 9.767], [8.968, 9.669, 9.611], [7.023, 7.338, 8.491], [8.3, 1.851, 3.12], [4.318, 1.797, 5.779], [5.077, 1.33, 2.601], [7.793, 9.77, 3.908], [1.035, 5.455, 2.258], [4.35, 6.643, 7.226], [4.184, 2.939, 8.81], [0.986, 1.688, 4.704], [9.297, 4.325, 4.534], [3.917, 0.213, 10.524], [9.569, 6.703, 6.411], [8.761, 1.348, 6.938]]}}, "structure_relaxed_by_dft": {"cubic_cell_side_angstrom": 10.59, "positions_angstrom": {"O": [[4.183, 1.951, 3.949], [6.176, 6.265, 6.789], [8.427, 7.743, 7.342], [5.955, 8.693, 7.854], [1.773, 8.013, 10.19], [3.688, 2.772, 7.129], [9.743, 7.674, 4.87], [8.542, 0.558, 10.527], [10.489, 0.732, 6.083], [3.65, 1.97, 1.26], [5.117, 7.211, 3.721], [4.956, 0.08, 6.318], [9.839, 2.488, 4.359], [7.762, 8.428, 9.905], [0.052, 9.431, 8.424], [2.965, 6.912, 8.538], [1.263, 1.024, 3.083], [10.004, 3.903, 9.6], [1.836, 9.078, 4.621], [2.623, 3.543, 9.802], [7.889, 0.393, 5.574], [10.443, 6.641, 8.576], [2.086, 1.291, 8.731], [1.843, 3.213, 4.912], [0.514, 2.011, 0.238], [5.086, 10.428, 1.412], [7.4, 6.194, 3.224], [7.914, 0.076, 7.989], [3.46, 5.323, 6.45], [5.526, 7.533, 0.895], [1.021, 7.145, 6.464], [6.78, 5.219, 1.089], [4.741, 1.34, 9.375], [3.286, 8.315, 1.619], [1.291, 3.871, 7.504], [1.847, 3.723, 1.964], [0.857, 7.529, 2.481], [10.166, 1.542, 8.384], [6.924, 8.631, 5.271], [2.284, 9.299, 7.386], [7.593, 3.042, 9.967], [5.954, 2.598, 5.863], [8.295, 3.105, 6.743], [2.169, 10.557, 0.772], [8.94, 6.712, 0.832], [9.161, 0.148, 3.262], [9.021, 2.586, 1.696], [5.83, 3.97, 8.094], [7.046, 8.715, 2.534], [4.477, 4.449, 2.515], [2.379, 0.758, 5.897], [4.27, 9.777, 3.915], [5.815, 4.94, 4.761], [10.056, 4.983, 3.092], [7.889, 5.718, 9.182], [8.166, 5.569, 5.632], [4.936, 3.905, 10.416], [0.57, 5.639, 0.576], [10.232, 9.247, 0.477], [10.465, 5.0, 5.866], [5.271, 6.526, 9.173], [3.131, 5.887, 0.734], [1.765, 5.871, 4.187], [4.068, 7.949, 6.063], [6.38, 2.673, 2.095], [4.078, 9.222, 9.768], [7.684, 3.516, 3.972], [6.707, 0.651, 3.379]], "Ta": [[1.137, 0.258, 7.548], [6.299, 4.49, 2.868], [3.855, 7.385, 10.336], [4.91, 8.651, 2.523]], "Ti": [[9.779, 5.722, 10.006], [6.723, 4.133, 6.409], [6.498, 6.748, 4.888], [1.811, 4.743, 5.881], [3.475, 4.141, 0.99], [3.357, 9.522, 5.559], [1.744, 1.756, 1.508], [1.261, 8.84, 1.107], [9.171, 2.253, 10.504], [0.994, 2.992, 8.988], [7.374, 7.061, 1.477], [0.95, 7.561, 4.392], [1.323, 7.827, 8.23], [6.645, 9.892, 6.729], [6.614, 4.482, 9.806], [9.07, 9.687, 9.676], [7.073, 7.383, 8.523], [8.311, 1.867, 3.137], [4.361, 1.792, 5.791], [5.107, 1.437, 2.531], [7.764, 9.85, 3.899], [1.012, 5.447, 2.307], [4.361, 6.62, 7.262], [4.209, 2.962, 8.847], [0.969, 1.648, 4.721], [9.331, 4.304, 4.599], [3.927, 0.214, 10.565], [9.634, 6.715, 6.428], [8.811, 1.351, 6.924]]}}, "run_times": ["melt and quench on the learned potential PET-MAD-S 1.6, 5 runs (101 atoms): 3,330 to 7,803 s each on 4 vCPUs (AMD EPYC, Intel Xeon).", "r²SCAN+rVV10 relaxation in VASP, 6 runs (97 to 101 atoms): 778 to 4,799 s each on 16 vCPUs (AMD EPYC, Intel Xeon).", "r²SCAN response to a field in VASP, 4 runs (97 to 101 atoms): 1,308 to 1,742 s each on 16 vCPUs (AMD EPYC, Intel Xeon).", "r²SCAN+rVV10 force constants in VASP, 4 runs (97 to 101 atoms): 912 to 1,273 s each on 16 vCPUs (AMD EPYC, Intel Xeon).", "r²SCAN+rVV10 elastic constants in VASP, 6 runs (97 to 101 atoms): 1,169 to 4,273 s each on 16 vCPUs (AMD EPYC, Intel Xeon).", "HSE06 levels in VASP, 4 runs (97 to 101 atoms): 273 to 363 s each on 16 vCPUs (AMD EPYC).", "r²SCAN optical spectrum in VASP, 4 runs (97 to 101 atoms): 526 to 764 s each on 16 vCPUs (AMD EPYC, Intel Xeon).", "melt and quench on the learned potential PET-MAD-S 1.6 (with VASP's single points, to correct its pressure) (97 atoms): 4,240 s on 4 vCPUs (Intel Xeon)."]}